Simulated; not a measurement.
{"material": "amorphous Si₉₃Mg₇ oxynitride with 82% N", "family": "silicate glasses and oxynitrides", "design": {"base": "Si", "second": "Mg", "second_percent": 7, "third": null, "third_percent": 0, "fourth": null, "fourth_percent": 0, "nitrogen": 82}, "nominal_atomic_percent": {"Mg": 2.96, "N": 47.38, "O": 10.4, "Si": 39.26}, "method": "One cell of this glass, which learned potentials quenched from the melt and DFT then relaxed. One cell's values scatter about the glass's. Springs kept the hot anions from pairing. So fast a quench leaves more disorder than a real glass has, and the composition may really crystallise or unmix. VASP then calculated the cells in r²SCAN+rVV10 at one k-point, without spin. A learned potential proposes how the ions follow a strain or a field, and directions in which it slides are pinned. That can leave one cell's modulus a fifth too high. The moduli are Voigt's averages, an upper bound. Neighbours are counted within 1.32 times the cation's usual distance to its three nearest anions, and their means are over the cations. The mean bond length averages each kind of bond's median. The formation energy is from the elements' crystals and molecules, with no correction. The electrons' responses are plain r²SCAN's. The spectrum is of independent electrons on a finer mesh, with the empty bands raised by HSE06's shift. Tauc's line is fitted where α is 30,000 to 200,000 per cm, and no gap is given where it ends well below the cells' lowest transitions. The index is at 633 nm, from ε∞ in a finite field, with that spectrum's dispersion.", "check_against_measurements": {"summary": "Against measurements on dense films and bulk glasses of oxides and oxynitrides, this method's mean error, and its root-mean-square error in a change, were: density 1% low and 5% (45 cases); Young's modulus 18% low and 21% (29 cases); index 1% high and 3% (34 cases); dielectric constant κ 3% low and 37% (76 cases); Tauc gap 13% low and 23% (31 cases, and 1 with no value). Over amorphous materials of all sorts, they were 1% high and 2% for 50 bond lengths, and 1% high and 13% for 53 coordination numbers. No formation energy or thermal conductivity was compared.", "properties": {"density": {"bar": "met", "least_change_taken_as_resolved": "12%"}, "Young's modulus": {"bar": "missed, with an error in a change of 21% (23% among films), against a bar of 11% and 64% for predicting no change", "least_change_taken_as_resolved": "26%"}, "refractive index": {"bar": "missed, with an error in a change of 4.1% among films, against a bar of 3.5% and 19% for predicting no change", "least_change_taken_as_resolved": "7%"}, "dielectric constant κ": {"bar": "missed, with an error in a change of 37% (45% among films), against a bar of 15% and 90% for predicting no change", "least_change_taken_as_resolved": "45%"}, "Tauc gap": {"bar": "missed, with an error in a change of 23%, against a bar of 9% and 39% for predicting no change", "least_change_taken_as_resolved": "26%"}, "mean bond length": {"bar": "missed, with an error in a change of 2.7% among films, against a bar of 2% and 22% for predicting no change", "least_change_taken_as_resolved": "4%"}, "mean coordination number": {"bar": "missed, with an error in a change of 13% (15% among films), against a bar of 10% and 69% for predicting no change", "least_change_taken_as_resolved": "17%"}}}, "atoms_in_the_cell": {"Mg": 3, "N": 46, "O": 10, "Si": 38}, "density_g_per_cm3": 2.869, "youngs_modulus_gpa": 218.583, "mean_coordination": 4.049, "mean_bond_length_angstrom": 1.761, "formation_energy_ev_per_atom": -1.372, "static_dielectric_constant": 7.68, "refractive_index": 1.925, "tauc_gap_ev": 4.528, "bulk_modulus_gpa": 146.844, "shear_modulus_gpa": 87.3, "electronic_dielectric_constant": 3.608, "hse06_gap_between_levels_at_gamma_ev": 4.151, "failures": [], "structure_from_the_learned_potential": {"cubic_cell_side_angstrom": 10.408, "positions_angstrom": {"Mg": [[0.626, 6.583, 6.849], [8.11, 5.538, 9.512], [6.297, 8.091, 8.543]], "N": [[1.434, 4.319, 1.475], [9.43, 8.498, 0.338], [0.629, 3.245, 3.914], [4.104, 0.302, 5.952], [9.997, 5.943, 0.247], [7.042, 8.295, 6.576], [8.885, 3.928, 8.778], [6.17, 10.05, 4.163], [2.665, 5.758, 9.967], [9.598, 7.192, 2.79], [4.644, 0.47, 1.083], [3.144, 8.62, 7.537], [2.341, 1.385, 2.813], [8.6, 9.911, 2.196], [3.272, 4.087, 3.599], [4.681, 1.787, 3.517], [9.825, 8.239, 5.723], [3.648, 9.338, 3.228], [5.285, 9.95, 8.693], [1.157, 4.29, 8.821], [9.049, 4.25, 2.334], [8.466, 3.389, 5.001], [0.87, 7.314, 8.67], [6.432, 2.086, 5.429], [10.337, 1.827, 1.624], [10.273, 5.678, 5.212], [9.276, 9.842, 7.557], [7.97, 1.779, 7.619], [4.589, 4.308, 1.532], [8.792, 0.485, 5.022], [7.347, 6.017, 1.06], [5.215, 6.482, 7.509], [6.342, 4.036, 3.631], [6.465, 4.022, 7.047], [5.108, 6.665, 0.241], [6.284, 4.364, 9.452], [6.012, 7.662, 2.886], [2.846, 6.784, 2.034], [6.58, 8.828, 0.267], [7.739, 1.762, 2.647], [4.693, 7.619, 5.304], [8.56, 7.234, 8.488], [0.117, 1.689, 8.683], [8.385, 0.648, 10.229], [1.072, 9.404, 2.099], [2.783, 0.975, 7.935]], "O": [[2.01, 1.105, 0.234], [6.926, 5.757, 5.347], [1.09, 0.192, 5.841], [0.141, 3.351, 6.577], [2.52, 2.4, 5.513], [2.604, 6.065, 7.023], [3.908, 4.14, 8.104], [3.042, 8.409, 10.208], [1.129, 9.756, 9.142], [1.443, 7.7, 4.148]], "Si": [[10.136, 4.027, 5.161], [5.767, 5.085, 0.54], [10.296, 7.129, 4.409], [7.437, 3.327, 8.26], [6.782, 4.07, 5.354], [1.093, 5.098, 10.377], [9.93, 8.684, 1.96], [0.193, 3.429, 2.294], [4.833, 3.464, 3.07], [4.037, 10.176, 7.609], [2.31, 8.304, 2.889], [8.093, 9.497, 0.467], [5.316, 0.986, 4.903], [3.896, 0.588, 2.555], [1.559, 0.894, 9.104], [6.265, 7.411, 1.333], [2.499, 0.979, 6.236], [3.803, 7.258, 6.739], [7.702, 0.228, 3.629], [6.177, 7.007, 6.017], [5.273, 10.003, 10.334], [10.327, 3.319, 8.193], [9.991, 9.978, 5.954], [5.378, 4.837, 8.018], [2.967, 4.981, 2.159], [2.038, 8.471, 8.864], [9.889, 7.362, 9.564], [3.447, 6.969, 0.425], [7.984, 1.766, 5.888], [7.855, 3.352, 3.264], [8.598, 8.276, 7.105], [1.301, 0.755, 1.663], [2.616, 5.049, 8.397], [8.804, 1.198, 1.441], [2.261, 2.726, 3.953], [8.977, 5.878, 1.722], [9.043, 0.81, 8.563], [5.13, 8.624, 3.879]]}}, "structure_relaxed_by_dft": {"cubic_cell_side_angstrom": 10.402, "positions_angstrom": {"Mg": [[0.62, 6.58, 6.852], [8.1, 5.535, 9.505], [6.291, 8.083, 8.539]], "N": [[1.429, 4.325, 1.477], [9.435, 8.492, 0.344], [0.626, 3.241, 3.911], [4.106, 0.307, 5.952], [9.979, 5.936, 0.245], [7.03, 8.303, 6.556], [8.874, 3.943, 8.736], [6.17, 10.039, 4.154], [2.66, 5.754, 9.959], [9.591, 7.179, 2.789], [4.645, 0.471, 1.085], [3.146, 8.61, 7.541], [2.337, 1.382, 2.828], [8.605, 9.9, 2.204], [3.268, 4.088, 3.605], [4.683, 1.789, 3.518], [9.827, 8.236, 5.724], [3.649, 9.332, 3.222], [5.29, 9.953, 8.684], [1.152, 4.29, 8.817], [9.038, 4.238, 2.323], [8.464, 3.39, 4.997], [0.863, 7.309, 8.667], [6.443, 2.075, 5.417], [10.33, 1.823, 1.619], [10.269, 5.673, 5.221], [9.272, 9.836, 7.549], [7.958, 1.77, 7.618], [4.585, 4.313, 1.539], [8.802, 0.487, 5.012], [7.338, 6.01, 1.058], [5.208, 6.471, 7.498], [6.336, 4.03, 3.633], [6.441, 4.004, 7.032], [5.103, 6.667, 0.232], [6.278, 4.357, 9.443], [6.006, 7.644, 2.883], [2.839, 6.781, 2.032], [6.58, 8.827, 0.269], [7.736, 1.756, 2.646], [4.681, 7.61, 5.294], [8.527, 7.247, 8.492], [0.115, 1.692, 8.679], [8.374, 0.643, 10.222], [1.074, 9.4, 2.103], [2.785, 0.976, 7.937]], "O": [[2.016, 1.108, 0.24], [6.933, 5.754, 5.355], [1.099, 0.193, 5.84], [0.151, 3.338, 6.569], [2.531, 2.409, 5.519], [2.595, 6.061, 7.01], [3.899, 4.132, 8.094], [3.02, 8.406, 10.211], [1.121, 9.756, 9.135], [1.445, 7.691, 4.146]], "Si": [[10.135, 4.022, 5.157], [5.759, 5.083, 0.537], [10.292, 7.121, 4.411], [7.423, 3.321, 8.246], [6.784, 4.069, 5.351], [1.087, 5.099, 10.372], [9.933, 8.672, 1.966], [0.191, 3.423, 2.289], [4.824, 3.466, 3.07], [4.036, 10.166, 7.604], [2.312, 8.301, 2.886], [8.096, 9.485, 0.471], [5.318, 0.978, 4.9], [3.896, 0.588, 2.56], [1.559, 0.9, 9.105], [6.26, 7.406, 1.326], [2.505, 0.986, 6.239], [3.799, 7.251, 6.733], [7.698, 0.23, 3.631], [6.172, 7.009, 6.007], [5.302, 10.027, 10.324], [10.321, 3.319, 8.183], [9.992, 9.972, 5.951], [5.368, 4.825, 8.011], [2.96, 4.977, 2.164], [2.03, 8.469, 8.86], [9.871, 7.36, 9.555], [3.441, 6.965, 0.424], [7.99, 1.76, 5.884], [7.848, 3.347, 3.259], [8.584, 8.278, 7.096], [1.305, 0.76, 1.668], [2.61, 5.044, 8.391], [8.8, 1.193, 1.44], [2.26, 2.724, 3.957], [8.966, 5.871, 1.722], [9.041, 0.807, 8.558], [5.13, 8.616, 3.87]]}}, "run_times": ["melt and quench on the learned potential PET-MAD-S 1.6, 6 runs (97 to 102 atoms): 2,793 to 3,723 s each on 4 vCPUs (AMD EPYC, Intel Xeon).", "r²SCAN+rVV10 relaxation in VASP, 6 runs (97 to 102 atoms): 196 to 398 s each on 16 vCPUs (AMD EPYC, Intel Xeon).", "r²SCAN response to a field in VASP, 4 runs (97 to 102 atoms): 369 to 838 s each on 16 vCPUs (AMD EPYC, Intel Xeon).", "r²SCAN+rVV10 force constants in VASP, 4 runs (97 to 102 atoms): 339 to 424 s each on 16 vCPUs (AMD EPYC, Intel Xeon).", "r²SCAN+rVV10 elastic constants in VASP, 6 runs (97 to 102 atoms): 432 to 867 s each on 16 vCPUs (AMD EPYC, Intel Xeon).", "HSE06 levels in VASP, 4 runs (97 to 102 atoms): 117 to 142 s each on 16 vCPUs (AMD EPYC).", "r²SCAN optical spectrum in VASP, 4 runs (97 to 102 atoms): 222 to 497 s each on 16 vCPUs (AMD EPYC, Intel Xeon)."]}